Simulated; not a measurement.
{"formula": "GdCu5", "space_group": "P6/mmm", "property": "Mössbauer parameters", "of": {"nucleus": "155Gd"}, "method": {"name": "r²SCAN", "program": "dft", "known_error": "In our tests its isomer shifts missed 17 measured ones by 0.02 mm/s on average, of a range of 0.7."}, "notes": ["The parameters are for atoms at rest. Velocities are for the γ ray of 86.5 keV. The coupling is eQVzz, for the ground level's tabulated quadrupole moment Q of +1270 mb (Stone, IAEA, INDC(NDS)-0833, 2021).", "The isomer shift is against a source in SmPd₃, from the density at the nucleus by a straight line that is fitted to the measured shifts of 17 sites. Thirteen of those sites are in closely related silicides, and none is in an oxide. In our tests on three metals, Vzz was 0.4 to 1.6 times the measured one.", "Spin–orbit coupling is left out, which can move the gradients at and beside Gd. In our tests it moved some heavy elements' by next to nothing, and Bi's in Bi₂Se₃ by over half.", "The gradients are those of the magnetic state, whose order, uneven filling of the orbitals or slight distortion can give a site a gradient or an asymmetry that the structure's symmetry forbids.", "The remaining notes are on the crystal's structure and ground state.", "r²SCAN can choose the wrong magnetic order in a metal."], "caution": "The crystal's structure or ground state is in some doubt; see the notes after the results.", "values": {"sites": {"Gd": {"isomer_shift_mm_per_s": 0.28, "quadrupole_coupling_mm_per_s": 5.19, "Vzz_1e21_V_per_m2": 11.8, "asymmetry": 0, "Vzz_axis": "along c"}}}, "structure": {"cell": {"a": 5.024, "c": 4.031}, "sites": [["Gd", "1a", 0, 0, 0], ["Cu", "2c", "1/3", "2/3", 0], ["Cu", "3g", 0.5, 0, 0.5]], "relaxed_in": "r²SCAN", "starting_structure": "a measured one from the Crystallography Open Database"}, "ground_state": {"method": "r²SCAN", "program": "dft", "energy_above_hull_meV_per_atom": 0, "magnetic_order": "ferromagnetic"}, "notes_on_the_results": {"notes": ["No hyperfine field is given, since in our tests at Eu and Gd its contact part was 3 to 8 times the whole measured field.", "The remaining notes are on the crystal's structure and ground state.", "Learned potentials relaxed some other structures of this formula and put them higher, and DFT didn't calculate them, so one may still be lower."]}, "run_times": {"this_property": ["r²SCAN single point with electric field gradients, 2 runs (6 atoms, spin-polarised): 57 s (2,704 k-points) and 91 s (5,120 k-points) on 16 vCPUs (AMD EPYC)."]}}